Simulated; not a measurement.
{"formula": "Ag3ZnF6", "space_group": "P2_1/c", "property": "orbital make-up of the electronic states", "method": {"name": "r²SCAN, with Löwdin's projections of the states", "program": "our DFT code", "known_error": "In our tests on 61 crystals, our DFT code and VASP agreed within 0.05 eV on a centre and 1 point on a share nine times in ten, but another choice of orbitals often changes a share by 10 to 60% of itself, and typically moves a centre by 0.1 eV, or by 0.3 for an early metal's d and 0.7 for a metal's p."}, "notes": ["Our DFT code projects the states on free atoms' orbitals, made orthogonal by Löwdin's method, and our own script averages over energy, so counts and shares are approximate.", "A shell's centre is the mean energy of the middle 80% of its filled states, over all its element's atoms, and its marks are the means around their 10% and 90% points. Its count includes its share of the bonds, so a formally empty shell has one too.", "What a shell has below the lowest energy that is counted, as in the 2s bands of N, O and F, is left out, so its count can be short.", "In our tests against measurement (in arXiv:1505.05245 and arXiv:2007.11150), r²SCAN put the d states of Zn and Cd 1.6 to 3.2 eV too high.", "Energies are from the valence-band top, and states are counted down to −12 eV, or −17 for Zn 3d. A shell may have gaps between its marks, so its centre is a mean and needn't be a level. Weight in a distant band can pull a mark far out, and the centre too.", "The shares of the highest filled and the lowest empty state are means over any states that are degenerate with them. Those within 0.3 eV can differ, since a flatter band nearby can outweigh that state.", "The rest of the states lies in shells that aren't named, such as most elements' outer s, or in no orbital, as between the atoms. Most metals' empty p shells aren't projected on, so their neighbours' counts and shares take in part of that weight.", "The remaining notes are on the crystal's structure and ground state.", "r²SCAN can choose the wrong magnetic order, or give one to a crystal that really has none."], "caution": "The crystal's structure or ground state is in some doubt; see the notes after the results.", "values": {"filled_shells": {"Ag 4d": {"electrons_per_atom": 9.7, "centre_eV": -1.35, "lower_mark_eV": -4.2, "upper_mark_eV": -0.3}, "Zn 3d": {"electrons_per_atom": 9.9, "centre_eV": -4.15, "lower_mark_eV": -5.7, "upper_mark_eV": -2.2}, "F 2p": {"electrons_per_atom": 5.7, "centre_eV": -3.85, "lower_mark_eV": -5.7, "upper_mark_eV": -1.4}}, "shares_within_0.3_eV_of_the_valence_band_top_percent": {"Ag 4d": 77, "F 2p": 21, "Zn 3d": 1, "the rest": 1}, "shares_within_0.3_eV_of_the_conduction_band_bottom_percent": {"Ag 4d": 60, "F 2p": 36, "Zn 3d": 2, "the rest": 2}, "shares_of_the_highest_filled_state_percent": {"Ag 4d": 75, "F 2p": 24, "the rest": 1}, "shares_of_the_lowest_empty_state_percent": {"Ag 4d": 61, "F 2p": 35, "Zn 3d": 1, "the rest": 3}}, "structure": {"cell": {"a": 5.454, "b": 5.71, "c": 10.047, "beta": 119.99}, "sites": [["Ag", "2a", 0, 0, 0], ["Ag", "4e", 0.2711, 0.0609, 0.7555], ["Zn", "2d", 0.5, 0, 0.5], ["F", "4e", 0.1838, 0.035, 0.2884], ["F", "4e", 0.2596, 0.6974, 0.0635], ["F", "4e", 0.373, 0.203, 0.0629]], "relaxed_in": "r²SCAN", "starting_structure": "a calculated one from the Alexandria database"}, "ground_state": {"method": "r²SCAN", "program": "our DFT code", "energy_above_hull_meV_per_atom": 15, "magnetic_order": "antiferromagnetic"}, "notes_on_the_results": {"notes": ["The remaining notes are on the crystal's structure and ground state.", "Without a U, the gap in r²SCAN of a compound with moments on an open d shell can be several times too narrow."]}, "run_times": {"this_property": ["Our DFT code, r²SCAN single point with density of states (40 atoms, 72 k-points, 350-point k-mesh for the density of states, spin-polarised): 5.2 min on 16 vCPUs (AMD EPYC)."]}}